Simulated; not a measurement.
{"conductor": "Ru (hcp)", "grain_boundary": "asymmetric 70° boundary (10 -6 -4 1)/(8 -6 -2 -9)", "guest": "S", "series": ["One S atom in each repeat of the asymmetric 70° boundary (10 -6 -4 1)/(8 -6 -2 -9) of Ru (hcp)"], "method_of_the_energies": "Plane-wave PAW DFT in our DFT code, at 0 K, without vibrations or spin–orbit coupling. The periodic cell has 238 atoms, and two boundaries about 16 Å apart, which an inversion makes alike. r²SCAN relaxed its atoms (to 0.015 eV/Å, on a coarser mesh, and without the program's test for saddles) and its third vector. The energies are single points on a mesh of 20 k-points in the whole zone, in a single layer along the normal, with a Gaussian smearing of 0.15 eV extrapolated to none, and with the search for lower electronic states on. Those in PBEsol and RPBE are on r²SCAN's structures, scaled evenly to each method's own bulk volume. The plane waves fade out smoothly around 540 eV in r²SCAN, 510 eV in PBEsol and 510 eV in RPBE. The segregation energy is the cost of moving the guest to the boundary from the perfect crystal, so a negative one favours the boundary. In the perfect crystal the guest has the lowest of 3 forms that r²SCAN relaxed, in holes that a learned potential proposed or in an atom's place. That cell is fixed, and has 144 sites and 66 k-points. Any of the host's atoms that are gained or lost count at the bulk's energy. The clean boundary has the same cutoffs and k-points.", "method_of_the_resistance": "Landauer transmission at zero bias between two semi-infinite perfect crystals, from plane-wave PAW DFT in our DFT code, in r²SCAN, PBEsol and LAK (the meta-GGA of Lebeda, Aschebrock and Kümmel), all on one structure. The junction's potential comes from a slab of 344 atoms, with about 15 Å or more of each crystal, k-points that span 38 Å or more, a Gaussian smearing of 0.1 eV and no search for lower electronic states. Each crystal's potential comes from a bulk run of its own. The plane waves fade out smoothly around 540 eV in r²SCAN, 510 eV in PBEsol and 570 eV in LAK. The conductance per area, G, is averaged over the electrons' energies at 300 K, with the atoms at rest, and is summed over 52 inequivalent k-points in r²SCAN, on a fixed mesh of 10×10. With G₁ and G₂ the perfect crystals' ballistic conductances, the specific resistance is 1/G − (1/G₁ + 1/G₂)/2, a formula that takes the arriving electrons' directions to be randomised. 1 fΩ m² is 10⁻¹⁵ Ω m². The junction is one boundary of the periodic cell, cut midway to the next on each side, and not relaxed again. The program's second, refined self-consistent run was left out.", "structure_found_by": "The clean boundary is the lowest that r²SCAN relaxed after a search on learned potentials. The learned potential PET-MAD relaxed one S atom in each of 152 of the boundary's holes, which gave 76 unlike sites that lie within 4 Å of its plane and beside a disturbed atom. This series takes that potential's three lowest, and others spread evenly over its ranks. This one was number 2 from the lowest, and r²SCAN relaxed it, with no annealing. The guests repeat with the cell.", "tests": "For three lone O and C atoms at such boundaries in Ru and Cu, finer meshes at the boundary changed the segregation energy by at most 0.025 eV (2.5%). A finer sum over k-points, with 15 Å of each crystal in place of 11, changed the added resistance by at most 3% of itself. Thicker grains weren't tested with a guest. Without one, grains about 1.7 times as thick changed the resistance by 7% in MoSi2, by 4% in Cu and by under 2% in seven other conductors. On 15 ordered grain boundaries in 11 conductors, 25 Å of each crystal in the slab changed the resistance by at most 0.5%. As a second code, SIESTA with TBtrans repeated 21 of our smaller general boundaries and faults in PBEsol, on the same structures and by the same formula. Of those, 9 had guests, and all were drawn at random. Our DFT code's whole resistance differed from SIESTA's by a median 0.9%, and by at most 19%.", "lab_check": "We found no usable measurement of what a known amount of an impurity adds to a boundary's resistance. On elemental metals' clean boundaries this method missed its lab check, as in earlier studies, since real polycrystals resisted up to several times as much. These energies haven't been compared with measurements.", "geometry": {"chosen": "At random, from the boundaries with unlike planes on the two sides that fit a small periodic cell, are turned by over 15° and lie over 10° from a symmetric one. It stands for a general boundary, but isn't a draw from a real film's.", "lower grain": {"plane": "(10 -6 -4 1)", "along_x": "[0 -1 1 -2]"}, "upper grain": {"plane": "(8 -6 -2 -9)", "along_x": "[-2 -5 7 0]"}, "disorientation_deg": 70, "that_smallest_equivalent_rotation's_axis_from_the_boundary's_normal_deg": 36, "largest_strain_of_either_grain_in_the_plane_percent": 0.14, "r²SCAN_lattice_constants_A": [2.704, 2.704, 4.262]}, "doubts": ["Some of these results are doubtful; see the notes after them."], "guests_per_nm2": 0.99, "segregation_energy_eV": {"r²SCAN": -2.77, "PBEsol": -2.77, "RPBE": -2.57}, "resistance": {"r²SCAN": {"specific_resistance_fOhm_m2": 0.793, "conductance_per_fOhm_m2": 0.7011, "perfect_crystal's_ballistic_conductance_per_fOhm_m2": {"lower grain": 1.48, "upper grain": 1.69}, "percent_of_channels_reflected": {"lower grain": 52.7, "upper grain": 58.4}, "percent_that_must_reflect_for_want_of_a_channel_at_the_same_wavevector_of_this_cell": {"lower grain": 0.0, "upper grain": 12.0}, "change_in_the_resistance_on_every_other_k_point_percent": 0.7}, "PBEsol": {"specific_resistance_fOhm_m2": 0.795, "conductance_per_fOhm_m2": 0.6985, "perfect_crystal's_ballistic_conductance_per_fOhm_m2": {"lower grain": 1.48, "upper grain": 1.68}, "percent_of_channels_reflected": {"lower grain": 52.7, "upper grain": 58.4}, "percent_that_must_reflect_for_want_of_a_channel_at_the_same_wavevector_of_this_cell": {"lower grain": 0.0, "upper grain": 13.0}, "change_in_the_resistance_on_every_other_k_point_percent": 0.5}, "LAK": {"specific_resistance_fOhm_m2": 0.799, "conductance_per_fOhm_m2": 0.6981, "perfect_crystal's_ballistic_conductance_per_fOhm_m2": {"lower grain": 1.48, "upper grain": 1.69}, "percent_of_channels_reflected": {"lower grain": 53.0, "upper grain": 58.6}, "percent_that_must_reflect_for_want_of_a_channel_at_the_same_wavevector_of_this_cell": {"lower grain": 0.0, "upper grain": 12.0}, "change_in_the_resistance_on_every_other_k_point_percent": 0.7}}, "its_range_across_methods_as_percent_of_their_mean": 0.8, "resistivity_that_one_such_boundary_across_a_line_every_10_nm_would_add_uOhm_cm": {"r²SCAN": 7.93, "PBEsol": 7.95, "LAK": 7.99}, "the_clean_boundary": {"r²SCAN_energy_J_m2": 2.21, "specific_resistance_fOhm_m2": {"r²SCAN": 0.76, "PBEsol": 0.763, "LAK": 0.765}}, "added_resistance": {"fOhm_m2": {"r²SCAN": 0.033, "PBEsol": 0.032, "LAK": 0.034}, "as_percent_of_the_clean": {"r²SCAN": 4.4, "PBEsol": 4.2, "LAK": 4.5}, "agreement": "Every method has the resistance rise.", "fOhm_m2_on_every_other_k_point": {"r²SCAN": 0.036, "PBEsol": 0.036, "LAK": 0.037}}, "the_boundary": {"about": "In r²SCAN, against the perfect crystal with as many atoms. An atom is disturbed if its dozen or so nearest neighbours lie, as a root mean square, over 0.26 Å from their places on either side. Those counts, the distances and the holes are of the host's atoms alone. A guest's neighbours reach to 1.25 times its shortest bond to another element, allowing for the atoms' sizes.", "guests": [{"height_over_the_boundary's_plane_A": 0.0, "neighbours_A": [["Ru", 2.2], ["Ru", 2.25], ["Ru", 2.26], ["Ru", 2.26], ["Ru", 2.49], ["Ru", 2.52]], "Voronoi_volume_A3": 13.1, "Bader_charge_e": -0.56}], "the_guest_in_the_bulk": {"sort": "in an atom's place", "neighbours_A": [["Ru", 2.35], ["Ru", 2.35], ["Ru", 2.52], ["Ru", 2.52], ["Ru", 2.55], ["Ru", 2.56], ["Ru", 2.81], ["Ru", 2.81]], "Voronoi_volume_A3": 13.7, "Bader_charge_e": -0.57}, "farthest_that_a_host_atom_moved_A": 1.48, "with_the_guests": {"repeat's_area_A2": 100.7, "excess_volume_A3_per_A2": 0.4, "disturbed_atoms_per_nm2": 35.7, "thickness_of_their_layer_A": 6.2, "change_in_pairs_within_3.24_A_per_nm2": {"Ru–Ru": -15.9}, "shortest_distances_A": {"Ru–Ru": {"here": 2.39, "in_the_bulk": 2.64}}, "roomiest_hole's_distance_to_its_atoms_A": {"here": 2.23, "in_the_bulk": 1.89}}, "clean": {"repeat's_area_A2": 100.7, "excess_volume_A3_per_A2": 0.29, "disturbed_atoms_per_nm2": 38.7, "thickness_of_their_layer_A": 6.9, "change_in_pairs_within_3.24_A_per_nm2": {"Ru–Ru": -16.9}, "shortest_distances_A": {"Ru–Ru": {"here": 2.39, "in_the_bulk": 2.64}}, "roomiest_hole's_distance_to_its_atoms_A": {"here": 2.11, "in_the_bulk": 1.89}}}, "structure": {"repeat_in_the_plane_A": [[9.7382, 0.0, 0.0], [4.1066, 10.3436, 0.0]], "lower_crystal": {"fills_the_heights_below_A": -0.134, "vectors_A": [[-9.7382, 0.0, 0.0], [-4.1066, -10.3436, 0.0], [-3.7427, -2.0334, 0.2681]], "atoms_A": [["Ru", 5.054, 1.687, -1.586], ["Ru", 3.558, 0.169, -0.022]]}, "atoms_between_A": [["Ru", 3.565, 0.17, -0.03], ["Ru", 10.28, 10.174, 0.03], ["Ru", 3.916, 8.476, 0.244], ["Ru", 6.545, 8.136, 0.303], ["Ru", 9.911, 6.447, 0.526], ["Ru", 2.801, 6.111, 0.554], ["Ru", 6.176, 4.413, 0.785], ["Ru", 8.793, 4.073, 0.815], ["Ru", 2.444, 2.38, 1.04], ["Ru", 5.059, 2.042, 1.084], ["Ru", 8.416, 0.342, 1.302], ["Ru", 1.314, 0.003, 1.344], ["Ru", 8.785, 8.668, 1.617], ["Ru", 11.403, 8.314, 1.648], ["Ru", 5.042, 6.626, 1.879], ["Ru", 7.671, 6.284, 1.919], ["Ru", 11.053, 4.593, 2.104], ["Ru", 3.935, 4.248, 2.155], ["Ru", 7.298, 2.549, 2.398], ["Ru", 9.935, 2.203, 2.407], ["Ru", 3.557, 0.525, 2.664], ["Ru", 6.165, 0.194, 2.727], ["Ru", 3.917, 8.83, 2.902], ["Ru", 6.537, 8.507, 2.973], ["Ru", 9.918, 6.803, 3.225], ["Ru", 2.784, 6.48, 3.256], ["Ru", 8.814, 4.403, 3.465], ["Ru", 6.196, 4.757, 3.482], ["Ru", 2.452, 2.718, 3.742], ["Ru", 5.059, 2.389, 3.784], ["Ru", 8.401, 0.677, 3.975], ["Ru", 1.322, 0.347, 4.002], ["Ru", 8.784, 9.02, 4.275], ["Ru", 11.363, 8.694, 4.321], ["Ru", 5.09, 6.966, 4.517], ["Ru", 7.667, 6.659, 4.566], ["Ru", 11.053, 4.936, 4.787], ["Ru", 3.951, 4.64, 4.791], ["Ru", 9.937, 2.552, 5.012], ["Ru", 7.304, 2.863, 5.096], ["Ru", 3.531, 0.857, 5.36], ["Ru", 3.928, 9.115, 5.48], ["Ru", 6.118, 0.512, 5.555], ["Ru", 6.719, 8.75, 5.849], ["Ru", 12.403, 6.827, 5.918], ["Ru", 9.859, 7.278, 5.992], ["Ru", 8.811, 4.87, 6.008], ["Ru", 6.187, 5.243, 6.222], ["Ru", 4.985, 2.872, 6.349], ["Ru", 2.369, 3.057, 6.448], ["Ru", 8.492, 0.904, 6.52], ["Ru", 1.35, 0.597, 6.675], ["Ru", 3.781, 5.11, 7.241], ["Ru", 11.641, 8.907, 7.323], ["S", 4.778, 8.676, 7.457], ["Ru", 10.884, 5.16, 7.477], ["Ru", 9.786, 2.739, 7.515], ["Ru", 7.865, 7.017, 7.774], ["Ru", 9.219, 9.155, 7.855], ["Ru", 6.84, 2.053, 7.891], ["Ru", 4.267, 1.16, 8.036], ["Ru", 8.119, 4.501, 8.268], ["Ru", 5.318, 6.762, 8.537], ["Ru", 6.603, 9.295, 8.63], ["Ru", 5.608, 4.183, 8.688], ["Ru", 1.817, 1.559, 8.951], ["Ru", 12.288, 6.5, 9.076], ["Ru", 2.9, 3.842, 9.185], ["Ru", 8.941, 1.123, 9.311], ["Ru", 3.649, 8.826, 9.401], ["Ru", 9.667, 6.105, 9.613], ["Ru", 10.823, 8.488, 9.825], ["Ru", 10.077, 3.507, 9.829], ["Ru", 6.253, 0.707, 9.861], ["Ru", 7.04, 5.735, 10.209], ["Ru", 7.41, 3.019, 10.259], ["Ru", 8.173, 8.106, 10.34], ["Ru", 3.673, 0.398, 10.501], ["Ru", 4.435, 5.378, 10.664], ["Ru", 4.796, 2.727, 10.73], ["Ru", 1.082, 0.028, 10.926], ["Ru", 5.575, 7.764, 10.99], ["Ru", 11.582, 5.024, 11.243], ["Ru", 2.209, 2.381, 11.373], ["Ru", 12.255, 9.972, 11.48], ["Ru", 2.94, 7.389, 11.542], ["Ru", 8.924, 4.653, 11.799], ["Ru", 9.304, 1.99, 11.835], ["Ru", 9.646, 9.591, 12.016], ["Ru", 10.064, 7.009, 12.066], ["Ru", 6.307, 4.255, 12.314], ["Ru", 6.669, 1.61, 12.355], ["Ru", 7.058, 9.24, 12.552], ["Ru", 7.436, 6.645, 12.595], ["Ru", 3.705, 3.896, 12.854], ["Ru", 4.075, 1.263, 12.92], ["Ru", 4.428, 8.876, 13.105], ["Ru", 4.814, 6.281, 13.129], ["Ru", 10.793, 3.528, 13.401], ["Ru", 1.434, 0.898, 13.431], ["Ru", 11.548, 8.514, 13.638], ["Ru", 11.928, 5.894, 13.684], ["Ru", 8.177, 3.153, 13.915], ["Ru", 8.556, 0.53, 13.962], ["Ru", 8.926, 8.14, 14.174], ["Ru", 9.304, 5.539, 14.227], ["Ru", 5.563, 2.784, 14.456], ["Ru", 5.939, 0.163, 14.5], ["Ru", 6.302, 7.782, 14.712], ["Ru", 6.682, 5.17, 14.756], ["Ru", 2.938, 2.422, 14.993], ["Ru", 7.42, 10.136, 15.026], ["Ru", 3.685, 7.414, 15.247], ["Ru", 4.063, 4.797, 15.297], ["Ru", 10.052, 2.044, 15.521], ["Ru", 4.801, 9.778, 15.57], ["Ru", 10.799, 7.042, 15.787], ["Ru", 11.178, 4.429, 15.835], ["Ru", 7.437, 1.676, 16.061], ["Ru", 11.916, 9.404, 16.107]], "upper_crystal": {"fills_the_heights_above_A": 16.213, "vectors_A": [[-9.7382, 0.0, 0.0], [-4.1066, -10.3436, 0.0], [0.7426, 4.988, 0.2679]], "atoms_A": [["Ru", 8.177, 6.67, 16.325], ["Ru", 8.554, 4.054, 16.369]]}}, "notes_on_the_results": {"doubts": ["The host has changed its form, which the added resistance includes. With the guests taken out again, r²SCAN relaxes it to 0.50 eV a repeat above the clean form, where it has 0.769 fΩ m² against the clean form's 0.76."]}, "run_times": ["relaxations of the guest in the boundary's holes, on the learned potential PET-MAD (238 atoms): 1,394 s on 32 vCPUs (Intel Xeon).", "r²SCAN relaxation of the boundary with its guest, in our DFT code (238 atoms): 236 s on 32 vCPUs (AMD EPYC).", "r²SCAN single points of the grains' perfect crystals, in our DFT code, 2 runs (2 atoms): 10 to 12 s each on one H200.", "r²SCAN relaxation of the clean boundary, in our DFT code (236 atoms): 16 s on one H200.", "relaxations of the guest in the perfect crystal's holes, on the learned potential PET-MAD (145 atoms): 123 s on 32 vCPUs (AMD EPYC).", "r²SCAN relaxation of the guest in the perfect crystal, in our DFT code, 3 runs (144 to 145 atoms): 16 to 24 s each on one H200.", "r²SCAN single point of the perfect supercell, in our DFT code (144 atoms): 56 s on 16 vCPUs (AMD EPYC).", "r²SCAN single point of the guest in the perfect crystal, in our DFT code (144 atoms): 105 s on one H200.", "r²SCAN single point of the perfect supercell, in our DFT code (144 atoms): 72 s on one H200.", "PBEsol relaxation of the bulk, in our DFT code (2 atoms): 8 s on 16 vCPUs (AMD EPYC).", "PBEsol single point of the guest in the perfect crystal, in our DFT code (144 atoms): 54 s on one H200.", "PBEsol single point of the perfect supercell, in our DFT code (144 atoms): 40 s on one H200.", "RPBE relaxation of the bulk, in our DFT code (2 atoms): 9 s on 16 vCPUs (AMD EPYC).", "RPBE single point of the guest in the perfect crystal, in our DFT code (144 atoms): 59 s on one H200.", "RPBE single point of the perfect supercell, in our DFT code (144 atoms): 44 s on one H200.", "r²SCAN single point of the bicrystal with its guests, in our DFT code (238 atoms): 106 s on one H100.", "PBEsol single point of the bicrystal with its guests, in our DFT code (238 atoms): 52 s on one H100.", "PBEsol single points of the grains' perfect crystals, in our DFT code (2 atoms): 13 s on one H200.", "RPBE single point of the bicrystal with its guests, in our DFT code (238 atoms): 53 s on one H100.", "RPBE single points of the grains' perfect crystals, in our DFT code (2 atoms): 9 s on one H200.", "r²SCAN single point of the bicrystal, in our DFT code (236 atoms): 90 s on one H200.", "PBEsol single point of the bicrystal, in our DFT code (236 atoms): 50 s on one H200.", "RPBE single point of the bicrystal, in our DFT code (236 atoms): 46 s on one H200.", "r²SCAN transmission in our DFT code, 2 runs (343 to 344 atoms): 336 to 342 s each on one H100.", "PBEsol transmission in our DFT code (344 atoms): 320 s on one H100.", "LAK transmission in our DFT code (344 atoms): 375 s on one H100.", "r²SCAN transmission in our DFT code (343 atoms): 297 s on one H200.", "PBEsol transmission in our DFT code (343 atoms): 279 s on one H200.", "LAK transmission in our DFT code (343 atoms): 324 s on one H200.", "r²SCAN relaxation of the boundary with its guests taken out again, in our DFT code (236 atoms): 1,140 s on 32 vCPUs (AMD EPYC 9755)."]}